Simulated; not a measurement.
{"formula": "Mn2Ga2Ge", "space_group": "C2/m", "property": "Bader charges", "method": {"name": "r²SCAN, with Bader's analysis of the density", "program": "our DFT code", "known_error": "In our tests on over 100 crystals, our DFT code's and VASP's mean charges of an element differed by 0.01 e in the median, and by about 0.3 e at most, in perchlorates, where our DFT code's match a calculation with all the electrons."}, "notes": ["A Bader charge is not an oxidation state: in a salt it's usually smaller, and in an alloy it also counts how the atoms share the space.", "Our own script averages the atoms' charges, and gives any maximum of the density on a bond between two like atoms of a non-metal or metalloid to those atoms.", "Electrons between the atoms, as in an electride, count as an atom's unless the density has a maximum there.", "The remaining notes are on the crystal's structure and ground state.", "r²SCAN can give a metal moments that are too large, or that the real one lacks, and can choose the wrong order.", "r²SCAN's large moments on Mn made several metals' volumes over 5% too large in our tests."], "caution": "The crystal's structure or ground state is in some doubt; see the notes after the results.", "structure": {"cell": {"a": 7.674, "b": 4.015, "c": 5.104, "beta": 93.61}, "sites": [["Mn", "4i", 0.3342, 0, 0.1249], ["Ga", "4i", 0.3397, 0, 0.624], ["Ge", "2a", 0, 0, 0]], "relaxed_in": "r²SCAN", "starting_structure": "a calculated one from the Alexandria database"}, "values": {"mean_charges_e": {"Mn": 0.32, "Ga": -0.06, "Ge": -0.52}, "mean_basin_volumes_Å3": {"Mn": 12.3, "Ga": 17.5, "Ge": 18.8}}, "ground_state": {"method": "r²SCAN", "program": "our DFT code", "energy_above_hull_meV_per_atom": 97, "magnetic_order": "antiferromagnetic"}, "notes_on_the_results": {"notes": ["The remaining notes are on the crystal's structure and ground state.", "The crystal's relaxation began in space group P-3m1 with 5 atoms in the primitive cell, and didn't keep that symmetry.", "Against the structure on which the magnetic orders were first compared, the lowest one's relaxation strains the crystal by up to 7.8% and shifts atoms by up to 0.06 Å."]}, "run_times": {"this_property": ["Our DFT code, r²SCAN single point with Bader charges (10 atoms, 576 k-points, spin-polarised): 29 s on 16 vCPUs (AMD EPYC)."]}}